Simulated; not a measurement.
{"formula": "HoFe4Al8", "space_group": "I4/mmm", "property": "Bader charges", "method": {"name": "r²SCAN, with Bader's analysis of the density", "program": "our DFT code", "known_error": "In our tests on ten compounds of lanthanides with 4f in the core, our DFT code's charge on the lanthanide was 0.03 to 0.08 e higher than VASP's, and no other element's differed by more."}, "notes": ["Sites are numbered by element in the order of the structure's list, and are given only where an element's atoms differ by 0.05 e or more.", "A Bader charge is not an oxidation state: in a salt it's usually smaller, and in an alloy it also counts how the atoms share the space.", "Our own script averages the atoms' charges, and gives any maximum of the density on a bond between two like atoms of a non-metal or metalloid to those atoms.", "Electrons between the atoms, as in an electride, count as an atom's unless the density has a maximum there.", "The remaining notes are on the crystal's structure and ground state.", "Ho is calculated as trivalent, with its 4f electrons held in the core, so their moment and levels are left out. Its PAW file is pslibrary's, regenerated with an added f projector that was set by agreement with VASP.", "r²SCAN can give a metal moments that are too large, or that the real one lacks, and can choose the wrong order."], "values": {"mean_charges_e": {"Ho": 1.44, "Fe": -1.98, "Al": 0.81}, "charges_of_unlike_sites_e": {"Al1": 0.65, "Al2": 0.97}, "mean_basin_volumes_Å3": {"Ho": 15.8, "Fe": 20.3, "Al": 11.5}}, "structure": {"cell": {"a": 8.696, "c": 4.993}, "sites": [["Ho", "2a", 0, 0, 0], ["Fe", "8f", 0.25, 0.25, 0.25], ["Al", "8i", 0.3411, 0, 0], ["Al", "8j", 0.2781, 0.5, 0]], "relaxed_in": "r²SCAN", "starting_structure": "a calculated one from the Materials Project"}, "ground_state": {"method": "r²SCAN", "program": "our DFT code", "energy_above_hull_meV_per_atom": 0, "magnetic_order_without_4f_moments": "ferromagnetic"}, "run_times": {"this_property": ["Our DFT code, r²SCAN single point with Bader charges (13 atoms, 500 k-points, spin-polarised): 29 s on 16 vCPUs (AMD EPYC)."]}}